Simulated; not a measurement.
{"formula": "CdZnO2", "space_group": "Pc", "property": "spin–orbit splittings at the band edges", "method": {"name": "r²SCAN with spin–orbit coupling", "program": "dft", "known_error": "In our tests on 11 semiconductors with no atom heavier than tellurium, r²SCAN's split-off energies were typically 5% under the measured ones (in Carrier and Wei, arXiv:cond-mat/0403409), while its gaps are usually too narrow, and its spin splittings have had only one test against measurement (Sakano et al., arXiv:1205.3005)."}, "notes": ["The bands, and so the gap, were made self-consistent with spin–orbit coupling, with no atom moved.", "Coordinates of k are in the reciprocal axes of the conventional cell.", "The remaining notes are on the crystal's structure and ground state.", "The gap of an oxide of Zn, Cd, In or tetravalent Sn in r²SCAN is often half the real one."], "caution": "The crystal's structure or ground state is in some doubt; see the notes after the results.", "values": {"r²SCAN_gap_without_the_coupling_eV": 0.47, "r²SCAN_gap_with_the_coupling_eV": 0.47, "valence_top_at": "near k = (0.33, 0.5, 0)", "conduction_bottom_at": "Γ", "valence_spin_splitting_meV": 1, "conduction_spin_splitting_meV": 0, "conduction_spin_splitting_coefficient_α_eV_Å": "under 0.05"}, "structure": {"cell": {"a": 5.334, "b": 3.115, "c": 6.065, "beta": 90.96}, "sites": [["Cd", "2a", 0, 0.0011, 0], ["Zn", "2a", 0.4895, 0.3373, 0.2784], ["O", "2a", 0.1266, 0.4772, 0.2512], ["O", "2a", 0.5916, 0.1712, 0.9714]], "relaxed_in": "r²SCAN", "starting_structure": "a calculated one from the Alexandria database"}, "ground_state": {"method": "r²SCAN", "program": "dft", "energy_above_hull_meV_per_atom": 102, "magnetic_order": "none"}, "notes_on_the_results": {"notes": ["Without the coupling, neither edge is a threefold level that lies clear of the other bands, so no split-off energy is given.", "Spins at the valence edge: the band's two branches lie 1.5 meV apart. The edge lies 0.196 Å⁻¹ from the zone-boundary point k = (0.5, 0.5, 0), where time reversal makes them meet, and 2.4 meV higher than the band there. That is more than the splitting, so the edge has been moved by something else, and no linear coefficient describes it. Close to that point the band's branches part by 2αk, with α of 0.06 eV Å roughly along [0 0 1], under 0.05 along [0 1 0], and next to nothing at right angles to both, which doesn't count as the edge's.", "Spins at the conduction edge: the band's two branches lie within 1 meV of each other. Near Γ they have no splitting that is linear in k, or one with a coefficient under 0.05 eV Å. The fit gives about 0.023, which is too small to be resolved here.", "The remaining notes are on the crystal's structure and ground state.", "Another structure of this formula, one from Alexandria in space group Pna2_1, lies 61 meV per atom below the crystal."]}, "run_times": {"this_property": ["r²SCAN+SOC single point with band energies (8 atoms, 144 k-points, with a search for the band edges over many further k-points): 18 s on 16 vCPUs (AMD EPYC)."]}}